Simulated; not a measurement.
{"formula": "FeZnGe", "space_group": "Pmmm", "property": "optical response and colour of a metal", "method": {"name": "r²SCAN", "program": "dft", "known_error": "In our tests on 21 metals, its reflectance near 633 nm missed the measured one by 4 percentage points in the median, but by 19 to 28 in copper, TiN and AuAl₂, and in an earlier test by 38 in VN."}, "notes": ["The spectrum is that of independent particles, without local fields or spin–orbit coupling. The free electrons' damping isn't calculated, but taken as 0.1 eV. The transitions between bands are smeared by 0.1 eV, and their lifetimes, which would smooth peaks and dips, are left out.", "A reflectance is a flat surface's at normal incidence, and the colour is that of its mirror reflection in daylight. They and ε are means over polarisations. The film is free-standing and has that mean ε, and the sunlight is AM1.5G. The sphere is far smaller than the wavelength, and a value for a range is a mean over photon energy.", "These are the figures of the magnetic order that is given, and can change much with that order. The plasma energy and colour can be far off if the moments are false.", "The lowest plasmon is taken as the first energy at which ε₁ rises through zero with an ε₂ under 2, or under 5 if that zero is sharp. The strongest peak of energy loss can lie far higher. Over 8 eV ε₁ often grazes zero, so the plasmon can be many eV wide, and another zero could have counted. Its energy hasn't been tested against measurement.", "The remaining notes are on the crystal's structure and ground state.", "r²SCAN puts the magnetic metals Cr, Fe and Co too low in energy beside many of their compounds, so one that has been made can seem unstable, most of all where that element is among its competing phases.", "r²SCAN can give a metal moments that are too large, or that the real one lacks, and can choose the wrong order."], "structure": {"cell": {"a": 2.701, "b": 3.964, "c": 4.342}, "sites": [["Fe", "1a", 0, 0, 0], ["Zn", "1d", 0.5, 0, 0.5], ["Ge", "1f", 0.5, 0.5, 0]], "relaxed_in": "r²SCAN", "starting_structure": "a calculated one from the Alexandria database"}, "values": {"unscreened_plasma_energy_of_free_electrons_eV": 2.21, "least_unscreened_plasma_energy_over_polarisations_eV": 1.21, "polarisation_of_plasmon_and_onset": "along b", "lowest_plasmon_eV": 15.88, "interband_onset_eV": null, "reflectance_percent": {"450 nm": 59, "550 nm": 54, "633 nm": 51, "650 nm": 51}, "permittivity_at_633_nm": {"ε1": 14, "ε2": 23}, "interband_ε2": {"0.5 eV": 25, "0.75 eV": 21, "1 eV": 19, "1.25 eV": 21, "1.5 eV": 20, "2 eV": 23, "3 eV": 16, "5 eV": 12}, "colour_CIELAB": {"L*": 78, "a*": -2, "b*": -4, "C*": 5}, "sunlight_absorbed_by_an_opaque_piece_percent": 48, "daylight_through_a_10_nm_film_percent": 16, "width_of_hyperbolic_range_eV": 0.0, "absorption_of_a_small_sphere_in_water_um2_per_um3": {"400 to 700 nm": 10, "700 to 1350 nm": 4.0}, "mean_interband_ε2_from_800_to_2500_nm": 20}, "ground_state": {"method": "r²SCAN", "program": "dft", "energy_above_hull_meV_per_atom": 102, "magnetic_order": "antiferromagnetic"}, "notes_on_the_results": {"notes": ["The free electrons' plasma energy is 2.21 eV (2.5 along a, 2.6 along b and 1.2 along c). The plasmon is given for light polarised along b, where the crystal conducts best. That polarisation's ε₁ first rises through zero at 0.65 eV, but with an ε₂ of 20 that is too damped to count as a plasmon. The lowest zero that is sharp, or has little loss, is the plasmon at 15.88 eV.", "Up to 8 eV, the mean ε₂ of the transitions between bands has local peaks of 30 at 2.4 eV and 12 at 5.4 eV. For light polarised along b, the ε₂ of the transitions between bands is already over 1 at 0.3 eV, the lowest energy that is looked at, so no onset is given. A clear window, in which it stays under 1 just above the plasmon, is looked for only where the plasmon lies under 5 eV.", "At 633 nm, depending on the polarisation, it reflects 49% along a, 54% along b and 50% along c, a contrast of 5 points.", "Between 0.5 and 5 eV, a small sphere of it in water absorbs with its most prominent peak at 4.05 eV, where its cross-section for each volume is 49 μm² per μm³ and ε is −1.7 + 6.3i for the polarisation that absorbs most. The sphere's plasmon needs ε₁ near −3.5 and a small ε₂.", "From 2.80 eV to 3.77 eV, ε₁ is negative for one polarisation and positive for another, and that is the widest of several such stretches. But to count as hyperbolic it has to be larger in size than ε₂ in both, and no such range is 0.05 eV wide. Within that stretch it comes nearest at 3.28 eV, where ε is 4.4 + 16i along a, −10 + 16i along b and −0.60 + 7.9i along c."]}, "run_times": {"this_property": ["r²SCAN single point with independent-particle optics (6 atoms, 972 k-points, 486-point k-mesh for the optics, 82 bands, k·p interpolation between the k-points, spin-polarised): 3.1 min on 4 vCPUs (AMD EPYC)."]}}